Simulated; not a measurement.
{"formula": "Sr3PtO6", "space_group": "R-3", "property": "orbital make-up of the electronic states", "method": {"name": "r²SCAN, with Löwdin's projections of the states", "program": "our DFT code", "known_error": "In our tests on 61 crystals, our DFT code and VASP agreed within 0.05 eV on a centre and 1 point on a share nine times in ten, but another choice of orbitals often changes a share by 10 to 60% of itself, and typically moves a centre by 0.1 eV, or by 0.3 for an early metal's d and 0.7 for a metal's p."}, "notes": ["Our DFT code projects the states on free atoms' orbitals, made orthogonal by Löwdin's method, and our own script averages over energy, so counts and shares are approximate.", "A shell's centre is the mean energy of the middle 80% of its filled states, over all its element's atoms, and its marks are the means around their 10% and 90% points. Its count includes its share of the bonds, so a formally empty shell has one too.", "What a shell has below the lowest energy that is counted, as in the 2s bands of N, O and F, is left out, so its count can be short.", "Energies are from the Fermi level, and states are counted down to −12 eV. A shell may have gaps between its marks, so its centre is a mean and needn't be a level. Weight in a distant band can pull a mark far out, and the centre too.", "Densities of states are of both spins, and are converged to about 5%, except beside narrow peaks and in dips. Those at the Fermi level are averaged over about 0.1 eV, so beside a steep edge they take in its tail.", "The rest of the states lies in shells that aren't named, such as most elements' outer s, or in no orbital, as between the atoms. Most metals' empty p shells aren't projected on, so their neighbours' counts and shares take in part of that weight.", "The empty d shell of Sr is projected on for the shares, and not for the counts.", "The d shell of Sr is wide enough to take in part of the neighbours' states, so its weight at the Fermi level can be too high.", "These states are calculated without spin–orbit coupling, which would split Pt 5d.", "The remaining notes are on the crystal's structure and ground state.", "Without a U, r²SCAN can turn an insulating oxide or halide with moments into a metal.", "The magnetic orders were compared without spin–orbit coupling, which is strong on Pt, and can change which is lowest.", "r²SCAN can give a metal moments that are too large, or that the real one lacks, and can choose the wrong order."], "caution": "The crystal's structure or ground state is in some doubt; see the notes after the results.", "values": {"filled_shells": {"Pt 5d": {"electrons_per_atom": 7.0, "centre_eV": -5.17, "lower_mark_eV": -6.2, "upper_mark_eV": -0.6}, "O 2p": {"electrons_per_atom": 5.1, "centre_eV": -2.26, "lower_mark_eV": -5.5, "upper_mark_eV": -0.8}}, "states_at_the_fermi_level_per_eV_per_atom": 0.61, "mean_states_per_eV_per_atom_in_ranges_from_the_fermi_level": {"−1.5 to 0 eV": 0.82, "−0.3 to 0 eV": 0.33, "0 to 0.3 eV": 0.62, "0 to 1.5 eV": 0.13}, "shares_at_the_fermi_level_percent": {"O 2p": 56, "Pt 5d": 34, "Sr 4d": 6, "the rest": 4}, "states_at_the_fermi_level_per_eV_per_atom_of_its_element": {"Sr 4d": 0.13, "Pt 5d": 2.1, "O 2p": 0.57}}, "structure": {"cell": {"a": 9.88, "c": 11.34}, "sites": [["Sr", "18f", 0.0409, 0.2696, 0.2014], ["Pt", "3a", 0, 0, 0], ["Pt", "3b", 0, 0, 0.5], ["O", "18f", 0.0266, 0.175, 0.9006], ["O", "18f", 0.0264, 0.1779, 0.405]], "relaxed_in": "r²SCAN", "starting_structure": "a calculated one from the Alexandria database"}, "ground_state": {"method": "r²SCAN", "program": "our DFT code", "energy_above_hull_meV_per_atom": 63, "magnetic_order": "ferromagnetic"}, "notes_on_the_results": {"notes": ["Within 1.5 eV of the Fermi level the density of states, per eV and atom and averaged over about 0.1 eV, is highest (1.66) at −1.30 eV. It stays above half of that from −2.12 to −1.12 eV, which reaches beyond those 1.5 eV. Within 1.5 eV of the Fermi level it is lowest (0.000) at the upper end of that range.", "The remaining notes are on the crystal's structure and ground state.", "Spin–orbit coupling takes the ground state's density of states at the Fermi level from 0.61 to 0.30 per eV per atom. So large a change may come from a sharp peak, and is then unreliable.", "By the formula's charges, its Pt has four 5d electrons, and in an octahedron spin–orbit coupling usually leaves such an ion with no moment (J = 0). So the real crystal may well have no moments on Pt, and no order of them. In our tests K₂OsBr₆ and Ba₂YIrO₆ kept their moments even with the coupling, though both are really non-magnetic (Warzanowski et al., doi:10.1103/PhysRevB.108.125120, 2023; and Hammerath et al., arXiv:1707.06027, 2017)."]}, "run_times": {"this_property": ["Our DFT code, r²SCAN single point with density of states, 2 runs (20 atoms, 5×5×5 k-mesh, 10×10×10 k-mesh for the density of states, spin-polarised): 85 to 95 s each on 16 vCPUs (AMD EPYC).", "Of these, the runs added for the analysis of the shells (methods run: r²SCAN) used 25 vCPU-minutes.", "Of these, the runs added for the analysis of the Fermi level (methods run: r²SCAN) used 23 vCPU-minutes.", "A calculation may also rest on runs that weren't added for it."]}}